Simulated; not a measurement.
{"step": "AlBrI2* → AlI2* + Br*", "face": "γ-TiAl(110)", "about": "Part of a network of reactions for the thermal atomic layer deposition of TiAl on itself. The slab was cut from the crystal at rev-vdW-DF2's lattice (a = 2.808, c = 4.064 Å), and is 8.4 Å thick, with its lowest 57% of atoms held and Al outermost. Its indices are those of the usual four-atom cell, whose a is √2 times that one. In rev-vdW-DF2 it had the lowest surface energy, by only 1 to 3%, of 8 endings of 5 low-index faces that aren't polar, each in its smallest cell, at chemical potentials midway between those of the film's equilibria with its two neighbouring solids. In rev-vdW-DF2's tests of this slab with Cl, CO and an adatom, a finer k-mesh than the energies' moved an energy of adsorption by up to 0.02 eV (1.3%), a wider cell (where the site was the same) by 0.02 eV (1.4%), and more held layers by 0.09 eV (6.0%), where the percentages are of those energies' mean size. The film is taken to be this form of the crystal, though it may grow in another, or be amorphous. The clean slab has no moment in rev-vdW-DF2, but r²SCAN+rVV10 has a magnetic state that is 5 meV an atom lower, which isn't used.", "method": "Plane-wave PAW DFT in our DFT code. rev-vdW-DF2 made the structures and vibrations, from starts that learned potentials proposed, and r²SCAN+rVV10, optB88-vdW and RPBE are single points on those structures. optB88-vdW is close kin to rev-vdW-DF2, so their agreement shows little, and RPBE has no dispersion, so it binds large fragments too weakly. A star marks what is adsorbed. Each fragment is alone in its cell on a clean face, where a film that grows is crowded and rough. Energies are electronic, with no zero-point energy unless they say so. The slab is Al48Ti36, with its lowest 48 atoms held, in a cell of 1.37 nm² by 25 Å, with a dipole correction. Its k-mesh is 2×2 shifted for structures and 3×3 for energies, which are extrapolated from a Gaussian smearing of 0.2 eV. Each energy had a search for lower electronic states. rev-vdW-DF2's also tested for a magnet, and the other methods have spin only where it found one. Wavenumbers are with the slab held still, so by the reduced mass the stretch of a bond to one of its atoms is too low, by up to about half where that atom is much the lighter. Reactants and products are each at their lowest found, and apart, from runs that aren't among those timed here. Free molecules and solids were relaxed in rev-vdW-DF2 too, in cells and meshes of their own, and each method has one cutoff for them and the slab. Atoms count as bonded within 1.22 times the sum of their covalent radii plus 0.1 Å, and hollows of different stacking aren't told apart.", "search": "The learned potential PET-MAD began 18 scans and 40 guesses with the bonds half made, and refined the lowest, which it also tried at 24 other places. Another learned potential climbed from 32 copies of the lowest tops. DFT tried 2 of the lowest paths, and a lower one may exist. Moves between sites and conformers are taken to be faster than the step. One calculator jumped between all these structures, which is the likely cause of any warning on its trajectory's energy.", "known_errors": ["Against 15 barriers of small molecules on Ru, Rh, Ir and NiAl, derived from measurements (three are those of functionals that match molecular beams, one of them RPBE), the mean absolute error was 0.41 eV (46% of the mean size) in rev-vdW-DF2, 0.50 (55%) in r²SCAN+rVV10, 0.35 (39%) in optB88-vdW and 0.16 (18%) in RPBE. On average rev-vdW-DF2 put the 7 from the gas 0.56 eV (77%) too low, the 5 splittings on the surface 0.29 eV (31%) too low and the 3 recombinations 0.28 eV (22%) too high. In rev-vdW-DF2, 29 differences between them of over 0.2 eV (0.87 on average) were 58% off, and 86% had the right sign. So rev-vdW-DF2 missed our pass mark (0.2 eV and 25%, with differences under 50% off and 85% right in sign). RPBE met it. Trends between faces are barely tested. No measured case had a halogen, a precursor or a large ligand, or was on Mo or a silicide.", "In all 26 whole reactions that were checked against tabulated enthalpies (of metal halides, carbonyls and RuO₄), all four methods put the way from the gaseous precursor to the film too far uphill, by a mean 1.6 to 1.9 eV a molecule (47% to 57% of the mean size). Their spread doesn't show this error, and how it's shared among the steps is unknown.", "A random 162 steps were searched again on PET-MAD alone, about three times as hard and from another seed. In rev-vdW-DF2 its top was over 0.1 eV lower (about 14% of a typical barrier) in 24, and that much higher in 11. Only 10 of the lower ones were converged saddles that lead to the products, and those were at most 0.5 eV lower.", "As a test of the program alone, VASP made r²SCAN+rVV10 single points on the same structures for 1099 steps of smaller fragments without spin. Its barriers differed from our DFT code's by a mean 0.004 eV (0.6% of their mean size), and by at most 0.03."], "outcome": "The top is a saddle that was converged on DFT's forces, with a negative curvature along its mode. DFT relaxations from its two sides gave the structures before and after it. Those could stop at 0.05 eV/Å, so either may be a shelf and no true minimum.", "top_above_the_reactants_eV": {"rev-vdW-DF2": 0.07, "r²SCAN+rVV10": 0.09, "optB88-vdW": 0.07, "RPBE": 0.07, "range": "0.02 eV, of values near zero (0.02 eV without RPBE)"}, "top_above_the_free_molecule_eV": {"rev-vdW-DF2": -2.19, "r²SCAN+rVV10": -2.27, "optB88-vdW": -2.16, "RPBE": -1.23, "range": "1.04 eV, 53% of their mean size (0.11 eV without RPBE)", "signs": "agree"}, "reaction_energy_eV": {"rev-vdW-DF2": 0.02, "r²SCAN+rVV10": 0.03, "optB88-vdW": 0.02, "RPBE": -0.06, "range": "0.09 eV, of values near zero (0.01 eV without RPBE)", "signs": "too near zero to tell"}, "rates": {"about": "By transition-state theory, at kT/h over the highest in free energy of the top and the two sides, with no tunnelling, diffusion or count of equivalent paths. Where two fragments meet, a constant is per site, and is to be multiplied by both coverages. The adsorbate's atoms vibrate harmonically on a rigid slab, with imaginary modes and those under 50 cm⁻¹ raised to that, which understates the entropy of what is loosely bound.", "°C": [200, 300, 400], "forward": {"rev-vdW-DF2_zero_point_change_to_the_top_eV": -0.01, "rev-vdW-DF2_prefactor_over_the_top_at_300_°C_per_s": "2.8e+12", "log10_rate_constant_per_s": {"rev-vdW-DF2": [11.7, 11.9, 12.0], "r²SCAN+rVV10": [11.5, 11.7, 11.8], "optB88-vdW": [11.8, 11.9, 12.0], "RPBE": [11.7, 11.8, 11.9], "range": [0.3, 0.2, 0.2], "range_without_RPBE": [0.3, 0.2, 0.2]}}, "backward": {"rev-vdW-DF2_zero_point_change_to_the_top_eV": 0.0, "rev-vdW-DF2_prefactor_over_the_top_at_300_°C_per_s": "1.6e+12", "log10_rate_constant_per_s": {"rev-vdW-DF2": [11.7, 11.8, 11.8], "r²SCAN+rVV10": [11.6, 11.7, 11.8], "optB88-vdW": [11.7, 11.8, 11.9], "RPBE": [10.8, 11.1, 11.3], "range": [0.9, 0.7, 0.6], "range_without_RPBE": [0.1, 0.1, 0.1]}}, "from_the_gas": {"about": "Of an ideal gas that is trapped at every collision, and then either leaves or takes this step, on 15 sites a nm².", "collisions_per_site_and_s_at_10_Pa": [4300.0, 3900.0, 3600.0], "log10_chance_per_collision": {"rev-vdW-DF2": [0.0, 0.0, 0.0], "r²SCAN+rVV10": [0.0, 0.0, 0.0], "optB88-vdW": [0.0, 0.0, 0.0], "RPBE": [0.0, 0.0, 0.0], "range": [0.0, 0.0, 0.0], "range_without_RPBE": [0.0, 0.0, 0.0]}}}, "in_rev-vdW-DF2": {"apart": {"AlBrI2*": "Al to 4 Al and 1 Ti; Br to 1 Al; I to 1 Al (×2)", "AlI2*": "Al to 4 Al and 1 Ti; I to 1 Al (×2)", "Br*": "Br to 2 Al"}, "along_the_path": {"before": {"eV_against_the_top_on_the_structures_mesh": -0.06, "parting_Al1–Br2_Å": 2.59, "bonded": "Al to 4 Al and 1 Ti; Br to 1 Al; I to 1 Al (×2)"}, "top": {"eV_against_the_top_on_the_structures_mesh": 0.0, "parting_Al1–Br2_Å": 3.08, "bonded": "Al to 4 Al and 1 Ti; Br to 1 Al; I to 1 Al (×2)"}, "after": {"eV_against_the_top_on_the_structures_mesh": -0.09, "parting_Al1–Br2_Å": 3.75, "bonded": "Al to 4 Al and 1 Ti; Br to 2 Al; I to 1 Al (×2)"}}, "at_the_top": {"bonds_to_the_slab_Å": {"Al1–Ti(s)": [2.6], "Al1–Al(s)": [2.82, 2.86, 2.87, 2.93], "Br2–Al(s)": [2.48], "I3–Al(s)": [2.93], "I4–Al(s)": [2.93]}, "own_bonds_Å": {"Al1–I3": 2.67, "Al1–I4": 2.68}, "bader_charge_e": -1.4, "bader_charges_e": {"Al1": 0.76, "Br2": -0.76, "I3": -0.7, "I4": -0.7}, "work_function_eV": {"clean": 4.29, "with_it": 4.71}, "d_band_centre_of_the_bonded_atoms_when_clean_eV": 1.13, "largest_move_of_a_slab_atom_Å": 0.15, "wavenumbers_cm-1": "43i 23 32 40 52 67 74 96 123 153 280 301", "structure_Å": "Al1 0.00 0.00 1.37; Br2 -1.89 -2.21 2.39; I3 1.91 -0.94 2.98; I4 -1.44 1.62 2.95; Ti(s) 0.02 0.05 -1.23; Al(s) -2.12 -1.34 0.09; Al(s) 2.18 -1.35 0.10; Al(s) -2.10 1.48 0.10; Al(s) 2.13 1.46 -0.02"}}, "notes": ["No barrier was sought between the gas and its adsorbed state."], "run_times": ["a search for a fragment's poses with the learned potential PET-MAD (88 atoms): 380 s on 16 vCPUs (AMD EPYC).", "a search for a step's saddles with the learned potential PET-MAD (88 atoms): 536 s on 16 vCPUs (AMD EPYC).", "rev-vdW-DF2 search for a saddle and its ends in our DFT code, with the learned potential PET-MAD choosing the steps, 2 runs (88 atoms): 215 to 1,274 s each on 16 vCPUs (AMD EPYC, Intel Xeon).", "rev-vdW-DF2 relaxation of a slab in our DFT code (84 atoms): 24 s on 16 vCPUs (AMD EPYC).", "rev-vdW-DF2 single point on a slab in our DFT code, with a search for lower electronic states, 3 runs (84 to 88 atoms): 22 to 267 s each on 16 vCPUs (AMD EPYC).", "r²SCAN+rVV10 single point on a slab in our DFT code, with a search for lower electronic states, 2 runs (84 to 88 atoms): 85 to 213 s each on 16 vCPUs (AMD EPYC, Intel Xeon).", "optB88-vdW single point on a slab in our DFT code, with a search for lower electronic states, 2 runs (84 to 88 atoms): 35 to 45 s each on 16 vCPUs (AMD EPYC).", "RPBE single point on a slab in our DFT code, with a search for lower electronic states, 2 runs (84 to 88 atoms): 26 to 38 s each on 16 vCPUs (AMD EPYC).", "searches for saddles and their ends with a learned potential, and not DFT (88 atoms): 16 s on one shared H100.", "rev-vdW-DF2 force constants of an adsorbate by finite differences in our DFT code (88 atoms): 340 s on 16 vCPUs (AMD EPYC)."]}